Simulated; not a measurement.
{"formula": "ZrIrIn", "space_group": "Pnma", "property": "Mössbauer parameters", "of": {"nucleus": "193Ir"}, "method": {"name": "r²SCAN", "program": "dft", "known_error": "These runs use's own PAW data, which differ from the ground state's."}, "notes": ["Spin–orbit coupling is left out, which can move the gradients at and beside Ir and In. In our tests it moved some heavy elements' by next to nothing, and Bi's in Bi₂Se₃ by over half."], "caution": "The crystal's structure or ground state is in some doubt; see the notes after the results.", "structure": {"cell": {"a": 6.655, "b": 4.407, "c": 8.062}, "sites": [["Zr", "4c", 0.0179, 0.25, 0.1672], ["Ir", "4c", 0.2233, 0.25, 0.8906], ["In", "4c", 0.1399, 0.25, 0.5642]], "relaxed_in": "r²SCAN", "starting_structure": "a calculated one from the Alexandria database"}, "values": {"sites": {"Ir": {"isomer_shift_mm_per_s": 1.39, "quadrupole_splitting_mm_per_s": 3.99, "Vzz_1e21_V_per_m2": 24.6, "asymmetry": 0.57, "Vzz_axis": "at 20° to its shortest bond (to Zr)"}}}, "ground_state": {"method": "r²SCAN", "program": "dft", "energy_above_hull_meV_per_atom": 24, "magnetic_order": "none"}, "notes_on_the_results": {"notes": ["The parameters are for atoms at rest. Velocities are for the γ ray of 73 keV. The splitting has the sign of eQVzz, for the ground level's tabulated quadrupole moment Q of +751 mb (Stone, IAEA, INDC(NDS)-0833, 2021).", "By Löwdin's projections in the DFT code, Ir's d orbitals hold 8.10 electrons, and dxy + dx²−y² − (dxz + dyz)/2 − dz² is +0.01, with z along the axis of Vzz. These counts move charge from anions to cations, so they compare only between sites with like neighbours, and to about 0.03 electron. A positive imbalance makes Vzz more positive, but uneven p orbitals, which aren't counted, often outweigh it.", "The isomer shift is against Ir metal, from the density at the nucleus by a straight line that is fitted to the measured shifts of 7 sites. So few sites make the known error itself unsure, and five of them are complex ions, which we calculated in salts of our own choice.", "The remaining notes are on the crystal's structure and ground state.", "Another structure of this formula, one from OQMD in space group P-62m, lies 20 meV per atom below the crystal."]}, "run_times": {"this_property": ["r²SCAN single point with electric field gradients (12 atoms, 792 k-points): 2.5 min on 4 vCPUs (Intel Xeon).", "r²SCAN single point with electric field gradients on a coarser k-mesh as a check (12 atoms, 400 k-points): 35 s on 4 vCPUs (Intel Xeon).", "r²SCAN single point (12 atoms, 400 k-points): 28 s on 16 vCPUs (Intel Xeon).", "Together these used 20 vCPU-minutes."]}}